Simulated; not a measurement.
{"formula": "Ag2Cr3TaS8", "space_group": "Pmna", "property": "electric field gradients and quadrupole couplings", "method": {"name": "r²SCAN", "program": "dft", "known_error": "In our tests on 74 crystals, none a known magnet or with a U, 83 quadrupole couplings lay typically 10% from the measured ones, but small ones can be far off, and in four salts with nearly degenerate d orbitals Fe's Mössbauer splittings were mostly 1.6 to 3 times too large."}, "notes": ["The gradients are for atoms at rest. Vzz is the tensor's principal value of largest size. A coupling is the size of eQVzz/h, for the isotope's tabulated quadrupole moment Q (Stone, IAEA, INDC(NDS)-0833, 2021). A site's number counts its element's sites in the structure's order.", "Spin–orbit coupling is left out, which can move the gradients at and beside Ta. In our tests it moved some heavy elements' by next to nothing, and Bi's in Bi₂Se₃ by over half.", "The gradients are those of the magnetic state, whose order, uneven filling of the orbitals or slight distortion can give a site a gradient or an asymmetry that the structure's symmetry forbids. Where it makes a site's atoms differ, the largest is given. An NQR line leaves out the hyperfine field of that order, which would split it.", "The remaining notes are on the crystal's structure and ground state.", "r²SCAN can choose the wrong magnetic order, or give one to a crystal that really has none."], "caution": "Some of these results are doubtful; see the notes after them.", "structure": {"cell": {"a": 7.307, "b": 7.203, "c": 10.254}, "sites": [["Ag", "4h", 0, 0.2312, 0.373], ["Cr", "2a", 0, 0, 0], ["Cr", "4g", 0.25, 0.7431, 0.25], ["Ta", "2d", 0, 0.5, 0], ["S", "4h", 0, 0.0405, 0.7662], ["S", "4h", 0, 0.4838, 0.7615], ["S", "8i", 0.2269, 0.2488, 0.9874]], "relaxed_in": "r²SCAN", "starting_structure": "a calculated one from the Materials Project"}, "values": {"sites": {"Ag": {"Vzz_1e21_V_per_m2": -3.84, "asymmetry": 0.24}, "Cr1": {"Vzz_1e21_V_per_m2": -2.13, "asymmetry": 0.91, "isotope": "53Cr", "quadrupole_coupling_size_MHz": 7.72, "highest_NQR_line_MHz": 4.37}, "Cr2": {"Vzz_1e21_V_per_m2": -1.1, "asymmetry": 0.66, "isotope": "53Cr", "quadrupole_coupling_size_MHz": 3.99, "highest_NQR_line_MHz": 2.14}, "Ta": {"Vzz_1e21_V_per_m2": -8.58, "asymmetry": 0.32, "isotope": "181Ta", "quadrupole_coupling_size_MHz": 657, "highest_NQR_line_MHz": 139}, "S1": {"Vzz_1e21_V_per_m2": -0.61, "asymmetry": 0.9, "Vzz_axis": "at 83° to its shortest bond (to Cr)", "isotope": "33S", "quadrupole_coupling_size_MHz": 1.03, "highest_NQR_line_MHz": 0.581}, "S2": {"Vzz_1e21_V_per_m2": -2.39, "asymmetry": 0.28, "Vzz_axis": "towards a neighbouring Ta", "isotope": "33S", "quadrupole_coupling_size_MHz": 4.01, "highest_NQR_line_MHz": 2.03}, "S3": {"Vzz_1e21_V_per_m2": -2.47, "asymmetry": 0.23, "Vzz_axis": "towards a neighbouring Ta", "isotope": "33S", "quadrupole_coupling_size_MHz": 4.14, "highest_NQR_line_MHz": 2.09}}}, "ground_state": {"method": "r²SCAN", "program": "dft", "energy_above_hull_meV_per_atom": 0, "magnetic_order": "antiferromagnetic"}, "notes_on_the_results": {"notes": ["By Löwdin's projections, S1's p orbital along the axis of Vzz holds 1.61 electrons, and the two across it 1.58 each on average; S2's p orbital along the axis of Vzz holds 1.59 electrons, and the two across it 1.57 each on average; S3's p orbital along the axis of Vzz holds 1.59 electrons, and the two across it 1.56 each on average. These counts move charge from anions to cations, so they compare only between sites with like neighbours, and to about 0.03 electron. In our tests an imbalance of under 0.2 electron followed the gradient poorly.", "Where the asymmetry is near 1, Vzz's sign and axis say little.", "The remaining notes are on the crystal's structure and ground state.", "The crystal's relaxation began in space group P222_1 with 28 atoms in the primitive cell, and ended within 0.03 Å of the higher symmetry of space group Pmna.", "Without a U, the gap in r²SCAN of a compound with moments on an open d shell can be several times too narrow."]}, "run_times": {"this_property": ["r²SCAN single point with electric field gradients (56 atoms, 36 k-points, spin-polarised): 2.4 min on 16 vCPUs (AMD EPYC).", "r²SCAN single point (56 atoms, 36 k-points, spin-polarised): 4.0 min on 16 vCPUs (AMD EPYC).", "Together these used 1.7 vCPU-hours."]}}